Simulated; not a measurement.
{"series": "Short-range repulsion between Tl and another atom", "what_changes": "the other atom's element", "about": "These values are gathered from the members' own records, and the series may have further members that aren't given here. A pair of members is compared in the methods that have both. The methods disagree on it if two put it in opposite orders, each by more than any stated margin, and it's otherwise too close to tell if one is within that margin. Signs are counted likewise. A percentage is null where the mean size is within the margin. Agreement between methods doesn't show that they're right.", "quantities": [{"quantity": "the closest approach at 10 eV, in Å", "methods_and_checks": [{"for": ["He", "Li", "Be", "B", "C", "N", "O", "F", "Ne", "Na", "Mg", "Al", "Si", "P", "S", "Cl", "Ar", "K", "Ca", "Sc", "Ti", "V", "Cr", "Mn", "Fe", "Co", "Ni", "Zn", "Ga", "Ge", "As", "Se", "Br", "Kr", "Rb", "Sr", "Y", "Zr", "Nb", "Mo", "Ru", "Rh", "Pd", "Ag", "Cd", "In", "Sn", "Sb", "Te", "I", "Xe", "Cs", "Ba", "La", "Lu", "Hf", "Ta", "W", "Re", "Os", "Ir", "Au", "Hg", "Tl", "Pb", "Bi"], "about": "All-electron calculations in PySCF, spin-unrestricted, with scalar relativity (spin-free X2C), Gaussian nuclei, density fitting and no spin–orbit coupling. The basis is Dyall's uncontracted all-electron triple-zeta one, to which we added even-tempered diffuse functions, and d and f functions in its gaps. It has no counterpoise correction. Of the functionals, r²SCAN is the main one, and only ωB97M-V has a term for dispersion. At each distance r²SCAN searched the spins and the numbers of filled σ, π, δ and φ orbitals, in the like double-zeta basis, with real orbitals and the symmetry C2v. It moved one electron at a time, tried the neighbouring distances' configurations and orbitals, and tried opposite spins on the two atoms. The other methods ranked up to twelve of its configurations within 2 eV of its lowest, in that basis. Its own lowest few and each of theirs were then run in the triple-zeta basis, where each method gives its lowest. They all start from r²SCAN's orbitals, so they can miss a state that it puts higher or lacks, as where Hartree–Fock would part the two spins further, or slide into another of the same symmetry. No solution's stability was tested, so one may be a saddle point, and too high. For each free atom, up to eight within 2 eV were run in every method. A d-block atom was also run from every high-spin filling of its s and d orbitals, and of their hybrids. Under about 100 eV, Hartree–Fock then made a like search of its own for the pair, and gives the lower of its two results. MP2 and CCSD(T) weren't run on that search's states. The turning point of a head-on collision with that energy in the centre-of-mass frame, by interpolating each method's energies. MP2 and CCSD(T) freeze the inner shells of heavy pairs. Hartree–Fock has no correlation, so it's also tallied apart. Pairs of noble gases missed our check against 26 curves of 14 pairs, which were fitted to the scattering of fast beams between 1954 and 1974, and mostly come from one review (Leonas, Sov. Phys. Usp. 15, 266 (1973)). At the middles of those curves, from 0.4 to 78 eV, r²SCAN's closest approach is off by a mean 5.4% (the mark was 5%, the signed mean is +3.7% and the worst 13%), CCSD(T)'s by 5.4% and the ZBL formula's by 9.7%. In its changes between pairs, of a mean 0.61 Å, r²SCAN is off by 21% (the mark was a third), with the right sign in 219 of the 222 over 0.1 Å. Other pairs are unchecked."}, {"for": ["Tc"], "about": "All-electron calculations in PySCF, spin-unrestricted, with scalar relativity (spin-free X2C), Gaussian nuclei, density fitting and no spin–orbit coupling. The basis is Dyall's uncontracted all-electron triple-zeta one, to which we added even-tempered diffuse functions, and d and f functions in its gaps. It has no counterpoise correction. Of the functionals, r²SCAN is the main one, and only ωB97M-V has a term for dispersion. At each distance r²SCAN searched the spins and the numbers of filled σ, π, δ and φ orbitals, in the like double-zeta basis, with real orbitals and the symmetry C2v. It moved one electron at a time, tried the neighbouring distances' configurations and orbitals, and tried opposite spins on the two atoms. The other methods ranked up to twelve of its configurations within 2 eV of its lowest, in that basis. Its own lowest few and each of theirs were then run in the triple-zeta basis, where each method gives its lowest. They all start from r²SCAN's orbitals, so they can miss a state that it puts higher or lacks, as where Hartree–Fock would part the two spins further, or slide into another of the same symmetry. No solution's stability was tested, so one may be a saddle point, and too high. For each free atom, up to eight within 2 eV were run in every method. A d-block atom was also run from every high-spin filling of its s and d orbitals, and of their hybrids. Under about 100 eV, Hartree–Fock then made a like search of its own for the pair, and gives the lower of its two results. MP2 and CCSD(T) weren't run on that search's states. Since r²SCAN doesn't keep Tc's d⁵s², every method, with MP2 and CCSD(T), was also run under about 15 eV from the free atoms' Hartree–Fock orbitals, with Tc in that state and any spins opposed, and gives its lowest result. The turning point of a head-on collision with that energy in the centre-of-mass frame, by interpolating each method's energies. MP2 and CCSD(T) freeze the inner shells of heavy pairs. Hartree–Fock has no correlation, so it's also tallied apart. Pairs of noble gases missed our check against 26 curves of 14 pairs, which were fitted to the scattering of fast beams between 1954 and 1974, and mostly come from one review (Leonas, Sov. Phys. Usp. 15, 266 (1973)). At the middles of those curves, from 0.4 to 78 eV, r²SCAN's closest approach is off by a mean 5.4% (the mark was 5%, the signed mean is +3.7% and the worst 13%), CCSD(T)'s by 5.4% and the ZBL formula's by 9.7%. In its changes between pairs, of a mean 0.61 Å, r²SCAN is off by 21% (the mark was a third), with the right sign in 219 of the 222 over 0.1 Å. Other pairs are unchecked."}], "members": [{"member": "He", "r²SCAN": 1.253, "LDA": 1.234, "PBE0": 1.253, "ωB97M-V": 1.255, "Hartree–Fock": 1.267, "MP2": 1.255, "CCSD(T)": 1.256}, {"member": "Li", "r²SCAN": 1.356, "LDA": 1.337, "PBE0": 1.36, "ωB97M-V": 1.358, "Hartree–Fock": 1.384, "MP2": 1.369, "CCSD(T)": 1.369}, {"member": "Be", "r²SCAN": 1.391, "LDA": 1.379, "PBE0": 1.401, "ωB97M-V": 1.413, "Hartree–Fock": 1.422, "MP2": 1.401, "CCSD(T)": 1.416}, {"member": "B", "r²SCAN": 1.364, "LDA": 1.343, "PBE0": 1.369, "ωB97M-V": 1.375, "Hartree–Fock": 1.415, "MP2": 1.373, "CCSD(T)": 1.378}, {"member": "C", "r²SCAN": 1.354, "LDA": 1.327, "PBE0": 1.357, "ωB97M-V": 1.362, "Hartree–Fock": 1.424, "MP2": 1.352, "CCSD(T)": 1.364}, {"member": "N", "r²SCAN": 1.359, "LDA": 1.327, "PBE0": 1.361, "ωB97M-V": 1.363, "Hartree–Fock": 1.454, "MP2": 1.349, "CCSD(T)": 1.365}, {"member": "O", "r²SCAN": 1.348, "LDA": 1.324, "PBE0": 1.351, "ωB97M-V": 1.353, "Hartree–Fock": 1.402, "MP2": 1.346, "CCSD(T)": 1.355}, {"member": "F", "r²SCAN": 1.379, "LDA": 1.357, "PBE0": 1.378, "ωB97M-V": 1.379, "Hartree–Fock": 1.407, "MP2": 1.375, "CCSD(T)": 1.38}, {"member": "Ne", "r²SCAN": 1.552, "LDA": 1.534, "PBE0": 1.554, "ωB97M-V": 1.555, "Hartree–Fock": 1.564, "MP2": 1.555, "CCSD(T)": 1.555}, {"member": "Na", "r²SCAN": 1.613, "LDA": 1.597, "PBE0": 1.62, "ωB97M-V": 1.619, "Hartree–Fock": 1.639, "MP2": 1.617, "CCSD(T)": 1.619}, {"member": "Mg", "r²SCAN": 1.647, "LDA": 1.637, "PBE0": 1.659, "ωB97M-V": 1.668, "Hartree–Fock": 1.673, "MP2": 1.653, "CCSD(T)": 1.662}, {"member": "Al", "r²SCAN": 1.609, "LDA": 1.591, "PBE0": 1.617, "ωB97M-V": 1.62, "Hartree–Fock": 1.651, "MP2": 1.618, "CCSD(T)": 1.624}, {"member": "Si", "r²SCAN": 1.595, "LDA": 1.569, "PBE0": 1.599, "ωB97M-V": 1.6, "Hartree–Fock": 1.652, "MP2": 1.596, "CCSD(T)": 1.605}, {"member": "P", "r²SCAN": 1.588, "LDA": 1.557, "PBE0": 1.59, "ωB97M-V": 1.588, "Hartree–Fock": 1.658, "MP2": 1.583, "CCSD(T)": 1.595}, {"member": "S", "r²SCAN": 1.576, "LDA": 1.552, "PBE0": 1.578, "ωB97M-V": 1.579, "Hartree–Fock": 1.621, "MP2": 1.575, "CCSD(T)": 1.584}, {"member": "Cl", "r²SCAN": 1.605, "LDA": 1.582, "PBE0": 1.605, "ωB97M-V": 1.607, "Hartree–Fock": 1.642, "MP2": 1.603, "CCSD(T)": 1.611}, {"member": "Ar", "r²SCAN": 1.776, "LDA": 1.748, "PBE0": 1.777, "ωB97M-V": 1.782, "Hartree–Fock": 1.812, "MP2": 1.78, "CCSD(T)": 1.785}, {"member": "K", "r²SCAN": 1.791, "LDA": 1.767, "PBE0": 1.8, "ωB97M-V": 1.803, "Hartree–Fock": 1.848, "MP2": 1.805, "CCSD(T)": 1.812}, {"member": "Ca", "r²SCAN": 1.781, "LDA": 1.759, "PBE0": 1.796, "ωB97M-V": 1.81, "Hartree–Fock": 1.847, "MP2": 1.806, "CCSD(T)": 1.82}, {"member": "Sc", "r²SCAN": 1.745, "LDA": 1.711, "PBE0": 1.757, "ωB97M-V": 1.769, "Hartree–Fock": 1.817, "MP2": 1.758, "CCSD(T)": 1.775}, {"member": "Ti", "r²SCAN": 1.728, "LDA": 1.688, "PBE0": 1.736, "ωB97M-V": 1.751, "Hartree–Fock": 1.801, "MP2": 1.746, "CCSD(T)": 1.756}, {"member": "V", "r²SCAN": 1.709, "LDA": 1.676, "PBE0": 1.718, "ωB97M-V": 1.726, "Hartree–Fock": 1.784, "MP2": 1.717, "CCSD(T)": 1.728}, {"member": "Cr", "r²SCAN": 1.718, "LDA": 1.686, "PBE0": 1.727, "ωB97M-V": 1.729, "Hartree–Fock": 1.772, "MP2": 1.722, "CCSD(T)": 1.726}, {"member": "Mn", "r²SCAN": 1.698, "LDA": 1.667, "PBE0": 1.717, "ωB97M-V": 1.732, "Hartree–Fock": 1.774, "MP2": 1.745, "CCSD(T)": 1.738}, {"member": "Fe", "r²SCAN": 1.669, "LDA": 1.631, "PBE0": 1.686, "ωB97M-V": 1.695, "Hartree–Fock": 1.757, "MP2": 1.692, "CCSD(T)": 1.694}, {"member": "Co", "r²SCAN": 1.644, "LDA": 1.606, "PBE0": 1.662, "ωB97M-V": 1.671, "Hartree–Fock": 1.751, "MP2": 1.628, "CCSD(T)": 1.668}, {"member": "Ni", "r²SCAN": 1.619, "LDA": 1.585, "PBE0": 1.634, "ωB97M-V": 1.642, "Hartree–Fock": 1.73, "MP2": 1.589, "CCSD(T)": 1.63}, {"member": "Zn", "r²SCAN": 1.684, "LDA": 1.666, "PBE0": 1.694, "ωB97M-V": 1.7, "Hartree–Fock": 1.726, "MP2": 1.686, "CCSD(T)": 1.694}, {"member": "Ga", "r²SCAN": 1.662, "LDA": 1.644, "PBE0": 1.672, "ωB97M-V": 1.678, "Hartree–Fock": 1.707, "MP2": 1.663, "CCSD(T)": 1.672}, {"member": "Ge", "r²SCAN": 1.663, "LDA": 1.639, "PBE0": 1.67, "ωB97M-V": 1.674, "Hartree–Fock": 1.722, "MP2": 1.659, "CCSD(T)": 1.67}, {"member": "As", "r²SCAN": 1.669, "LDA": 1.638, "PBE0": 1.673, "ωB97M-V": 1.675, "Hartree–Fock": 1.74, "MP2": 1.661, "CCSD(T)": 1.673}, {"member": "Se", "r²SCAN": 1.666, "LDA": 1.643, "PBE0": 1.669, "ωB97M-V": 1.672, "Hartree–Fock": 1.71, "MP2": 1.669, "CCSD(T)": 1.677}, {"member": "Br", "r²SCAN": 1.703, "LDA": 1.679, "PBE0": 1.703, "ωB97M-V": 1.705, "Hartree–Fock": 1.738, "MP2": 1.701, "CCSD(T)": 1.709}, {"member": "Kr", "r²SCAN": 1.872, "LDA": 1.843, "PBE0": 1.873, "ωB97M-V": 1.876, "Hartree–Fock": 1.909, "MP2": 1.875, "CCSD(T)": 1.883}, {"member": "Rb", "r²SCAN": 1.888, "LDA": 1.864, "PBE0": 1.894, "ωB97M-V": 1.897, "Hartree–Fock": 1.942, "MP2": 1.898, "CCSD(T)": 1.907}, {"member": "Sr", "r²SCAN": 1.889, "LDA": 1.868, "PBE0": 1.9, "ωB97M-V": 1.914, "Hartree–Fock": 1.944, "MP2": 1.907, "CCSD(T)": 1.92}, {"member": "Y", "r²SCAN": 1.852, "LDA": 1.82, "PBE0": 1.856, "ωB97M-V": 1.866, "Hartree–Fock": 1.915, "MP2": 1.855, "CCSD(T)": 1.871}, {"member": "Zr", "r²SCAN": 1.831, "LDA": 1.791, "PBE0": 1.831, "ωB97M-V": 1.841, "Hartree–Fock": 1.892, "MP2": 1.836, "CCSD(T)": 1.846}, {"member": "Nb", "r²SCAN": 1.818, "LDA": 1.781, "PBE0": 1.821, "ωB97M-V": 1.825, "Hartree–Fock": 1.881, "MP2": 1.815, "CCSD(T)": 1.823}, {"member": "Mo", "r²SCAN": 1.823, "LDA": 1.78, "PBE0": 1.826, "ωB97M-V": 1.827, "Hartree–Fock": 1.901, "MP2": 1.83, "CCSD(T)": 1.829}, {"member": "Tc", "r²SCAN": 1.788, "LDA": 1.755, "PBE0": 1.792, "ωB97M-V": 1.804, "Hartree–Fock": 1.87, "MP2": 1.785, "CCSD(T)": 1.808}, {"member": "Ru", "r²SCAN": 1.767, "LDA": 1.728, "PBE0": 1.774, "ωB97M-V": 1.771, "Hartree–Fock": 1.85, "MP2": 1.741, "CCSD(T)": 1.775}, {"member": "Rh", "r²SCAN": 1.741, "LDA": 1.703, "PBE0": 1.745, "ωB97M-V": 1.744, "Hartree–Fock": 1.833, "MP2": 1.715, "CCSD(T)": 1.741}, {"member": "Pd", "r²SCAN": 1.741, "LDA": 1.721, "PBE0": 1.751, "ωB97M-V": 1.763, "Hartree–Fock": 1.797, "MP2": 1.739, "CCSD(T)": 1.751}, {"member": "Ag", "r²SCAN": 1.779, "LDA": 1.754, "PBE0": 1.786, "ωB97M-V": 1.791, "Hartree–Fock": 1.83, "MP2": 1.77, "CCSD(T)": 1.782}, {"member": "Cd", "r²SCAN": 1.83, "LDA": 1.809, "PBE0": 1.837, "ωB97M-V": 1.842, "Hartree–Fock": 1.87, "MP2": 1.828, "CCSD(T)": 1.837}, {"member": "In", "r²SCAN": 1.807, "LDA": 1.785, "PBE0": 1.813, "ωB97M-V": 1.819, "Hartree–Fock": 1.849, "MP2": 1.803, "CCSD(T)": 1.814}, {"member": "Sn", "r²SCAN": 1.805, "LDA": 1.777, "PBE0": 1.81, "ωB97M-V": 1.814, "Hartree–Fock": 1.858, "MP2": 1.797, "CCSD(T)": 1.809}, {"member": "Sb", "r²SCAN": 1.809, "LDA": 1.774, "PBE0": 1.81, "ωB97M-V": 1.813, "Hartree–Fock": 1.874, "MP2": 1.797, "CCSD(T)": 1.81}, {"member": "Te", "r²SCAN": 1.803, "LDA": 1.776, "PBE0": 1.804, "ωB97M-V": 1.808, "Hartree–Fock": 1.846, "MP2": 1.796, "CCSD(T)": 1.807}, {"member": "I", "r²SCAN": 1.835, "LDA": 1.808, "PBE0": 1.834, "ωB97M-V": 1.837, "Hartree–Fock": 1.873, "MP2": 1.836, "CCSD(T)": 1.844}, {"member": "Xe", "r²SCAN": 1.988, "LDA": 1.956, "PBE0": 1.988, "ωB97M-V": 1.992, "Hartree–Fock": 2.032, "MP2": 1.993, "CCSD(T)": 2.001}, {"member": "Cs", "r²SCAN": 1.98, "LDA": 1.955, "PBE0": 1.986, "ωB97M-V": 1.99, "Hartree–Fock": 2.043, "MP2": 1.992, "CCSD(T)": 2.003}, {"member": "Ba", "r²SCAN": 1.962, "LDA": 1.94, "PBE0": 1.973, "ωB97M-V": 1.983, "Hartree–Fock": 2.033, "MP2": 1.985, "CCSD(T)": 1.999}, {"member": "La", "r²SCAN": 1.922, "LDA": 1.885, "PBE0": 1.922, "ωB97M-V": 1.924, "Hartree–Fock": 2.005, "MP2": 1.92, "CCSD(T)": 1.94}, {"member": "Lu", "r²SCAN": 1.841, "LDA": 1.812, "PBE0": 1.848, "ωB97M-V": 1.852, "Hartree–Fock": 1.897, "MP2": 1.835, "CCSD(T)": 1.849}, {"member": "Hf", "r²SCAN": 1.836, "LDA": 1.801, "PBE0": 1.842, "ωB97M-V": 1.846, "Hartree–Fock": 1.902, "MP2": 1.838, "CCSD(T)": 1.846}, {"member": "Ta", "r²SCAN": 1.83, "LDA": 1.796, "PBE0": 1.838, "ωB97M-V": 1.847, "Hartree–Fock": 1.885, "MP2": 1.814, "CCSD(T)": 1.837}, {"member": "W", "r²SCAN": 1.835, "LDA": 1.796, "PBE0": 1.84, "ωB97M-V": 1.843, "Hartree–Fock": 1.91, "MP2": 1.828, "CCSD(T)": 1.839}, {"member": "Re", "r²SCAN": 1.827, "LDA": 1.792, "PBE0": 1.836, "ωB97M-V": 1.849, "Hartree–Fock": 1.906, "MP2": 1.852, "CCSD(T)": 1.853}, {"member": "Os", "r²SCAN": 1.803, "LDA": 1.769, "PBE0": 1.81, "ωB97M-V": 1.82, "Hartree–Fock": 1.883, "MP2": 1.807, "CCSD(T)": 1.819}, {"member": "Ir", "r²SCAN": 1.782, "LDA": 1.747, "PBE0": 1.788, "ωB97M-V": 1.795, "Hartree–Fock": 1.86, "MP2": 1.762, "CCSD(T)": 1.79}, {"member": "Au", "r²SCAN": 1.797, "LDA": 1.775, "PBE0": 1.805, "ωB97M-V": 1.811, "Hartree–Fock": 1.852, "MP2": 1.79, "CCSD(T)": 1.803}, {"member": "Hg", "r²SCAN": 1.876, "LDA": 1.854, "PBE0": 1.881, "ωB97M-V": 1.886, "Hartree–Fock": 1.914, "MP2": 1.87, "CCSD(T)": 1.883}, {"member": "Tl", "r²SCAN": 1.858, "LDA": 1.836, "PBE0": 1.864, "ωB97M-V": 1.869, "Hartree–Fock": 1.899, "MP2": 1.851, "CCSD(T)": 1.864}, {"member": "Pb", "r²SCAN": 1.861, "LDA": 1.832, "PBE0": 1.864, "ωB97M-V": 1.867, "Hartree–Fock": 1.912, "MP2": 1.85, "CCSD(T)": 1.863}, {"member": "Bi", "r²SCAN": 1.868, "LDA": 1.831, "PBE0": 1.867, "ωB97M-V": 1.869, "Hartree–Fock": 1.933, "MP2": 1.852, "CCSD(T)": 1.867}], "agreement": {"margin": 0.005, "all methods but Hartree–Fock": {"on_each_member's_sign": {"agree": 67, "disagree": 0}, "on_each_pair's_order": {"agree": 2049, "disagree": 56, "too_close_to_tell": 106}}, "all methods": {"on_each_member's_sign": {"agree": 67, "disagree": 0}, "on_each_pair's_order": {"agree": 1982, "disagree": 124, "too_close_to_tell": 105}}, "LDA against r²SCAN": {"on_each_member's_sign": {"agree": 67, "disagree": 0}, "on_each_pair's_order": {"agree": 2116, "disagree": 8, "too_close_to_tell": 87}, "mean_difference": -0.0278, "mean_absolute_difference_as_percent_of_the_mean_size": 1.6, "mean_absolute_difference_in_changes_between_members_as_percent_of_their_mean_size": 4.7}, "PBE0 against r²SCAN": {"on_each_member's_sign": {"agree": 67, "disagree": 0}, "on_each_pair's_order": {"agree": 2135, "disagree": 0, "too_close_to_tell": 76}, "mean_difference": 0.00588, "mean_absolute_difference_as_percent_of_the_mean_size": 0.3, "mean_absolute_difference_in_changes_between_members_as_percent_of_their_mean_size": 2.9}, "ωB97M-V against r²SCAN": {"on_each_member's_sign": {"agree": 67, "disagree": 0}, "on_each_pair's_order": {"agree": 2115, "disagree": 7, "too_close_to_tell": 89}, "mean_difference": 0.0111, "mean_absolute_difference_as_percent_of_the_mean_size": 0.6, "mean_absolute_difference_in_changes_between_members_as_percent_of_their_mean_size": 5.0}, "MP2 against r²SCAN": {"on_each_member's_sign": {"agree": 67, "disagree": 0}, "on_each_pair's_order": {"agree": 2092, "disagree": 29, "too_close_to_tell": 90}, "mean_difference": 0.000761, "mean_absolute_difference_as_percent_of_the_mean_size": 0.5, "mean_absolute_difference_in_changes_between_members_as_percent_of_their_mean_size": 7.6}, "CCSD(T) against r²SCAN": {"on_each_member's_sign": {"agree": 67, "disagree": 0}, "on_each_pair's_order": {"agree": 2106, "disagree": 17, "too_close_to_tell": 88}, "mean_difference": 0.0122, "mean_absolute_difference_as_percent_of_the_mean_size": 0.7, "mean_absolute_difference_in_changes_between_members_as_percent_of_their_mean_size": 5.6}, "Hartree–Fock against r²SCAN": {"on_each_member's_sign": {"agree": 67, "disagree": 0}, "on_each_pair's_order": {"agree": 2050, "disagree": 56, "too_close_to_tell": 105}, "mean_difference": 0.0575, "mean_absolute_difference_as_percent_of_the_mean_size": 3.3, "mean_absolute_difference_in_changes_between_members_as_percent_of_their_mean_size": 12.9}}}, {"quantity": "the closest approach at 100 eV, in Å", "methods_and_checks": [{"for": ["He", "Li", "Be", "B", "C", "N", "O", "F", "Ne", "Na", "Mg", "Al", "Si", "P", "S", "Cl", "Ar", "K", "Ca", "Sc", "Ti", "V", "Cr", "Mn", "Fe", "Co", "Ni", "Zn", "Ga", "Ge", "As", "Se", "Br", "Kr", "Rb", "Sr", "Y", "Zr", "Nb", "Mo", "Ru", "Rh", "Pd", "Ag", "Cd", "In", "Sn", "Sb", "Te", "I", "Xe", "Cs", "Ba", "La", "Lu", "Hf", "Ta", "W", "Re", "Os", "Ir", "Au", "Hg", "Tl", "Pb", "Bi"], "about": "All-electron calculations in PySCF, spin-unrestricted, with scalar relativity (spin-free X2C), Gaussian nuclei, density fitting and no spin–orbit coupling. The basis is Dyall's uncontracted all-electron triple-zeta one, to which we added even-tempered diffuse functions, and d and f functions in its gaps. It has no counterpoise correction. Of the functionals, r²SCAN is the main one, and only ωB97M-V has a term for dispersion. At each distance r²SCAN searched the spins and the numbers of filled σ, π, δ and φ orbitals, in the like double-zeta basis, with real orbitals and the symmetry C2v. It moved one electron at a time, tried the neighbouring distances' configurations and orbitals, and tried opposite spins on the two atoms. The other methods ranked up to twelve of its configurations within 2 eV of its lowest, in that basis. Its own lowest few and each of theirs were then run in the triple-zeta basis, where each method gives its lowest. They all start from r²SCAN's orbitals, so they can miss a state that it puts higher or lacks, as where Hartree–Fock would part the two spins further, or slide into another of the same symmetry. No solution's stability was tested, so one may be a saddle point, and too high. For each free atom, up to eight within 2 eV were run in every method. A d-block atom was also run from every high-spin filling of its s and d orbitals, and of their hybrids. Under about 100 eV, Hartree–Fock then made a like search of its own for the pair, and gives the lower of its two results. MP2 and CCSD(T) weren't run on that search's states. The turning point of a head-on collision with that energy in the centre-of-mass frame, by interpolating each method's energies. MP2 and CCSD(T) freeze the inner shells of heavy pairs. Hartree–Fock has no correlation, so it's also tallied apart. Pairs of noble gases missed our check against 26 curves of 14 pairs, which were fitted to the scattering of fast beams between 1954 and 1974, and mostly come from one review (Leonas, Sov. Phys. Usp. 15, 266 (1973)). At the middles of those curves, from 0.4 to 78 eV, r²SCAN's closest approach is off by a mean 5.4% (the mark was 5%, the signed mean is +3.7% and the worst 13%), CCSD(T)'s by 5.4% and the ZBL formula's by 9.7%. In its changes between pairs, of a mean 0.61 Å, r²SCAN is off by 21% (the mark was a third), with the right sign in 219 of the 222 over 0.1 Å. Other pairs are unchecked."}, {"for": ["Tc"], "about": "All-electron calculations in PySCF, spin-unrestricted, with scalar relativity (spin-free X2C), Gaussian nuclei, density fitting and no spin–orbit coupling. The basis is Dyall's uncontracted all-electron triple-zeta one, to which we added even-tempered diffuse functions, and d and f functions in its gaps. It has no counterpoise correction. Of the functionals, r²SCAN is the main one, and only ωB97M-V has a term for dispersion. At each distance r²SCAN searched the spins and the numbers of filled σ, π, δ and φ orbitals, in the like double-zeta basis, with real orbitals and the symmetry C2v. It moved one electron at a time, tried the neighbouring distances' configurations and orbitals, and tried opposite spins on the two atoms. The other methods ranked up to twelve of its configurations within 2 eV of its lowest, in that basis. Its own lowest few and each of theirs were then run in the triple-zeta basis, where each method gives its lowest. They all start from r²SCAN's orbitals, so they can miss a state that it puts higher or lacks, as where Hartree–Fock would part the two spins further, or slide into another of the same symmetry. No solution's stability was tested, so one may be a saddle point, and too high. For each free atom, up to eight within 2 eV were run in every method. A d-block atom was also run from every high-spin filling of its s and d orbitals, and of their hybrids. Under about 100 eV, Hartree–Fock then made a like search of its own for the pair, and gives the lower of its two results. MP2 and CCSD(T) weren't run on that search's states. Since r²SCAN doesn't keep Tc's d⁵s², every method, with MP2 and CCSD(T), was also run under about 15 eV from the free atoms' Hartree–Fock orbitals, with Tc in that state and any spins opposed, and gives its lowest result. The turning point of a head-on collision with that energy in the centre-of-mass frame, by interpolating each method's energies. MP2 and CCSD(T) freeze the inner shells of heavy pairs. Hartree–Fock has no correlation, so it's also tallied apart. Pairs of noble gases missed our check against 26 curves of 14 pairs, which were fitted to the scattering of fast beams between 1954 and 1974, and mostly come from one review (Leonas, Sov. Phys. Usp. 15, 266 (1973)). At the middles of those curves, from 0.4 to 78 eV, r²SCAN's closest approach is off by a mean 5.4% (the mark was 5%, the signed mean is +3.7% and the worst 13%), CCSD(T)'s by 5.4% and the ZBL formula's by 9.7%. In its changes between pairs, of a mean 0.61 Å, r²SCAN is off by 21% (the mark was a third), with the right sign in 219 of the 222 over 0.1 Å. Other pairs are unchecked."}], "members": [{"member": "He", "r²SCAN": 0.7, "LDA": 0.697, "PBE0": 0.7, "ωB97M-V": 0.7, "Hartree–Fock": 0.701, "MP2": 0.7, "CCSD(T)": 0.7}, {"member": "Li", "r²SCAN": 0.79, "LDA": 0.785, "PBE0": 0.79, "ωB97M-V": 0.79, "Hartree–Fock": 0.795, "MP2": 0.795, "CCSD(T)": 0.794}, {"member": "Be", "r²SCAN": 0.842, "LDA": 0.838, "PBE0": 0.842, "ωB97M-V": 0.843, "Hartree–Fock": 0.845, "MP2": 0.844, "CCSD(T)": 0.845}, {"member": "B", "r²SCAN": 0.865, "LDA": 0.861, "PBE0": 0.865, "ωB97M-V": 0.865, "Hartree–Fock": 0.869, "MP2": 0.866, "CCSD(T)": 0.867}, {"member": "C", "r²SCAN": 0.887, "LDA": 0.881, "PBE0": 0.886, "ωB97M-V": 0.887, "Hartree–Fock": 0.892, "MP2": 0.887, "CCSD(T)": 0.888}, {"member": "N", "r²SCAN": 0.91, "LDA": 0.904, "PBE0": 0.909, "ωB97M-V": 0.91, "Hartree–Fock": 0.918, "MP2": 0.91, "CCSD(T)": 0.911}, {"member": "O", "r²SCAN": 0.937, "LDA": 0.931, "PBE0": 0.937, "ωB97M-V": 0.938, "Hartree–Fock": 0.945, "MP2": 0.938, "CCSD(T)": 0.939}, {"member": "F", "r²SCAN": 0.967, "LDA": 0.962, "PBE0": 0.967, "ωB97M-V": 0.968, "Hartree–Fock": 0.973, "MP2": 0.969, "CCSD(T)": 0.97}, {"member": "Ne", "r²SCAN": 1.012, "LDA": 1.007, "PBE0": 1.012, "ωB97M-V": 1.013, "Hartree–Fock": 1.015, "MP2": 1.014, "CCSD(T)": 1.015}, {"member": "Na", "r²SCAN": 1.038, "LDA": 1.033, "PBE0": 1.038, "ωB97M-V": 1.039, "Hartree–Fock": 1.043, "MP2": 1.041, "CCSD(T)": 1.041}, {"member": "Mg", "r²SCAN": 1.055, "LDA": 1.051, "PBE0": 1.056, "ωB97M-V": 1.057, "Hartree–Fock": 1.059, "MP2": 1.057, "CCSD(T)": 1.058}, {"member": "Al", "r²SCAN": 1.063, "LDA": 1.058, "PBE0": 1.063, "ωB97M-V": 1.064, "Hartree–Fock": 1.068, "MP2": 1.066, "CCSD(T)": 1.066}, {"member": "Si", "r²SCAN": 1.068, "LDA": 1.063, "PBE0": 1.068, "ωB97M-V": 1.069, "Hartree–Fock": 1.074, "MP2": 1.069, "CCSD(T)": 1.07}, {"member": "P", "r²SCAN": 1.074, "LDA": 1.068, "PBE0": 1.074, "ωB97M-V": 1.074, "Hartree–Fock": 1.082, "MP2": 1.074, "CCSD(T)": 1.076}, {"member": "S", "r²SCAN": 1.087, "LDA": 1.081, "PBE0": 1.087, "ωB97M-V": 1.087, "Hartree–Fock": 1.094, "MP2": 1.086, "CCSD(T)": 1.088}, {"member": "Cl", "r²SCAN": 1.106, "LDA": 1.099, "PBE0": 1.105, "ωB97M-V": 1.106, "Hartree–Fock": 1.113, "MP2": 1.105, "CCSD(T)": 1.107}, {"member": "Ar", "r²SCAN": 1.138, "LDA": 1.131, "PBE0": 1.137, "ωB97M-V": 1.139, "Hartree–Fock": 1.146, "MP2": 1.138, "CCSD(T)": 1.14}, {"member": "K", "r²SCAN": 1.146, "LDA": 1.14, "PBE0": 1.146, "ωB97M-V": 1.148, "Hartree–Fock": 1.157, "MP2": 1.148, "CCSD(T)": 1.15}, {"member": "Ca", "r²SCAN": 1.15, "LDA": 1.143, "PBE0": 1.151, "ωB97M-V": 1.153, "Hartree–Fock": 1.163, "MP2": 1.152, "CCSD(T)": 1.155}, {"member": "Sc", "r²SCAN": 1.147, "LDA": 1.14, "PBE0": 1.147, "ωB97M-V": 1.149, "Hartree–Fock": 1.159, "MP2": 1.15, "CCSD(T)": 1.153}, {"member": "Ti", "r²SCAN": 1.144, "LDA": 1.136, "PBE0": 1.143, "ωB97M-V": 1.146, "Hartree–Fock": 1.155, "MP2": 1.145, "CCSD(T)": 1.148}, {"member": "V", "r²SCAN": 1.144, "LDA": 1.136, "PBE0": 1.144, "ωB97M-V": 1.145, "Hartree–Fock": 1.157, "MP2": 1.143, "CCSD(T)": 1.147}, {"member": "Cr", "r²SCAN": 1.147, "LDA": 1.138, "PBE0": 1.147, "ωB97M-V": 1.147, "Hartree–Fock": 1.159, "MP2": 1.145, "CCSD(T)": 1.149}, {"member": "Mn", "r²SCAN": 1.145, "LDA": 1.137, "PBE0": 1.147, "ωB97M-V": 1.149, "Hartree–Fock": 1.163, "MP2": 1.149, "CCSD(T)": 1.152}, {"member": "Fe", "r²SCAN": 1.139, "LDA": 1.132, "PBE0": 1.141, "ωB97M-V": 1.143, "Hartree–Fock": 1.156, "MP2": 1.141, "CCSD(T)": 1.144}, {"member": "Co", "r²SCAN": 1.139, "LDA": 1.131, "PBE0": 1.14, "ωB97M-V": 1.142, "Hartree–Fock": 1.155, "MP2": 1.139, "CCSD(T)": 1.143}, {"member": "Ni", "r²SCAN": 1.138, "LDA": 1.132, "PBE0": 1.139, "ωB97M-V": 1.141, "Hartree–Fock": 1.152, "MP2": 1.138, "CCSD(T)": 1.141}, {"member": "Zn", "r²SCAN": 1.157, "LDA": 1.153, "PBE0": 1.158, "ωB97M-V": 1.16, "Hartree–Fock": 1.162, "MP2": 1.157, "CCSD(T)": 1.159}, {"member": "Ga", "r²SCAN": 1.161, "LDA": 1.157, "PBE0": 1.162, "ωB97M-V": 1.163, "Hartree–Fock": 1.167, "MP2": 1.161, "CCSD(T)": 1.163}, {"member": "Ge", "r²SCAN": 1.166, "LDA": 1.161, "PBE0": 1.167, "ωB97M-V": 1.167, "Hartree–Fock": 1.173, "MP2": 1.165, "CCSD(T)": 1.167}, {"member": "As", "r²SCAN": 1.172, "LDA": 1.166, "PBE0": 1.172, "ωB97M-V": 1.172, "Hartree–Fock": 1.179, "MP2": 1.171, "CCSD(T)": 1.172}, {"member": "Se", "r²SCAN": 1.184, "LDA": 1.178, "PBE0": 1.184, "ωB97M-V": 1.185, "Hartree–Fock": 1.191, "MP2": 1.185, "CCSD(T)": 1.186}, {"member": "Br", "r²SCAN": 1.201, "LDA": 1.195, "PBE0": 1.201, "ωB97M-V": 1.202, "Hartree–Fock": 1.208, "MP2": 1.201, "CCSD(T)": 1.203}, {"member": "Kr", "r²SCAN": 1.231, "LDA": 1.224, "PBE0": 1.23, "ωB97M-V": 1.231, "Hartree–Fock": 1.237, "MP2": 1.231, "CCSD(T)": 1.232}, {"member": "Rb", "r²SCAN": 1.239, "LDA": 1.233, "PBE0": 1.239, "ωB97M-V": 1.24, "Hartree–Fock": 1.247, "MP2": 1.24, "CCSD(T)": 1.242}, {"member": "Sr", "r²SCAN": 1.245, "LDA": 1.24, "PBE0": 1.245, "ωB97M-V": 1.247, "Hartree–Fock": 1.254, "MP2": 1.247, "CCSD(T)": 1.249}, {"member": "Y", "r²SCAN": 1.245, "LDA": 1.239, "PBE0": 1.245, "ωB97M-V": 1.247, "Hartree–Fock": 1.254, "MP2": 1.245, "CCSD(T)": 1.248}, {"member": "Zr", "r²SCAN": 1.245, "LDA": 1.237, "PBE0": 1.244, "ωB97M-V": 1.245, "Hartree–Fock": 1.252, "MP2": 1.245, "CCSD(T)": 1.248}, {"member": "Nb", "r²SCAN": 1.247, "LDA": 1.239, "PBE0": 1.246, "ωB97M-V": 1.246, "Hartree–Fock": 1.256, "MP2": 1.246, "CCSD(T)": 1.248}, {"member": "Mo", "r²SCAN": 1.25, "LDA": 1.24, "PBE0": 1.248, "ωB97M-V": 1.248, "Hartree–Fock": 1.262, "MP2": 1.248, "CCSD(T)": 1.25}, {"member": "Tc", "r²SCAN": 1.247, "LDA": 1.238, "PBE0": 1.246, "ωB97M-V": 1.246, "Hartree–Fock": 1.261, "MP2": 1.245, "CCSD(T)": 1.249}, {"member": "Ru", "r²SCAN": 1.248, "LDA": 1.239, "PBE0": 1.248, "ωB97M-V": 1.248, "Hartree–Fock": 1.26, "MP2": 1.247, "CCSD(T)": 1.25}, {"member": "Rh", "r²SCAN": 1.253, "LDA": 1.245, "PBE0": 1.253, "ωB97M-V": 1.254, "Hartree–Fock": 1.265, "MP2": 1.252, "CCSD(T)": 1.255}, {"member": "Pd", "r²SCAN": 1.262, "LDA": 1.256, "PBE0": 1.263, "ωB97M-V": 1.265, "Hartree–Fock": 1.27, "MP2": 1.264, "CCSD(T)": 1.265}, {"member": "Ag", "r²SCAN": 1.274, "LDA": 1.268, "PBE0": 1.275, "ωB97M-V": 1.276, "Hartree–Fock": 1.284, "MP2": 1.275, "CCSD(T)": 1.277}, {"member": "Cd", "r²SCAN": 1.284, "LDA": 1.279, "PBE0": 1.285, "ωB97M-V": 1.286, "Hartree–Fock": 1.292, "MP2": 1.284, "CCSD(T)": 1.287}, {"member": "In", "r²SCAN": 1.285, "LDA": 1.279, "PBE0": 1.286, "ωB97M-V": 1.287, "Hartree–Fock": 1.293, "MP2": 1.285, "CCSD(T)": 1.287}, {"member": "Sn", "r²SCAN": 1.285, "LDA": 1.279, "PBE0": 1.285, "ωB97M-V": 1.286, "Hartree–Fock": 1.294, "MP2": 1.284, "CCSD(T)": 1.287}, {"member": "Sb", "r²SCAN": 1.286, "LDA": 1.278, "PBE0": 1.285, "ωB97M-V": 1.286, "Hartree–Fock": 1.295, "MP2": 1.284, "CCSD(T)": 1.287}, {"member": "Te", "r²SCAN": 1.292, "LDA": 1.285, "PBE0": 1.292, "ωB97M-V": 1.293, "Hartree–Fock": 1.301, "MP2": 1.291, "CCSD(T)": 1.294}, {"member": "I", "r²SCAN": 1.303, "LDA": 1.296, "PBE0": 1.303, "ωB97M-V": 1.304, "Hartree–Fock": 1.311, "MP2": 1.305, "CCSD(T)": 1.307}, {"member": "Xe", "r²SCAN": 1.324, "LDA": 1.317, "PBE0": 1.324, "ωB97M-V": 1.325, "Hartree–Fock": 1.333, "MP2": 1.327, "CCSD(T)": 1.328}, {"member": "Cs", "r²SCAN": 1.325, "LDA": 1.318, "PBE0": 1.325, "ωB97M-V": 1.327, "Hartree–Fock": 1.336, "MP2": 1.329, "CCSD(T)": 1.33}, {"member": "Ba", "r²SCAN": 1.322, "LDA": 1.315, "PBE0": 1.322, "ωB97M-V": 1.324, "Hartree–Fock": 1.335, "MP2": 1.326, "CCSD(T)": 1.328}, {"member": "La", "r²SCAN": 1.312, "LDA": 1.303, "PBE0": 1.312, "ωB97M-V": 1.313, "Hartree–Fock": 1.328, "MP2": 1.315, "CCSD(T)": 1.318}, {"member": "Lu", "r²SCAN": 1.267, "LDA": 1.262, "PBE0": 1.268, "ωB97M-V": 1.27, "Hartree–Fock": 1.275, "MP2": 1.266, "CCSD(T)": 1.27}, {"member": "Hf", "r²SCAN": 1.271, "LDA": 1.265, "PBE0": 1.272, "ωB97M-V": 1.274, "Hartree–Fock": 1.279, "MP2": 1.269, "CCSD(T)": 1.274}, {"member": "Ta", "r²SCAN": 1.276, "LDA": 1.269, "PBE0": 1.276, "ωB97M-V": 1.278, "Hartree–Fock": 1.285, "MP2": 1.274, "CCSD(T)": 1.278}, {"member": "W", "r²SCAN": 1.283, "LDA": 1.275, "PBE0": 1.283, "ωB97M-V": 1.283, "Hartree–Fock": 1.295, "MP2": 1.28, "CCSD(T)": 1.284}, {"member": "Re", "r²SCAN": 1.287, "LDA": 1.278, "PBE0": 1.287, "ωB97M-V": 1.288, "Hartree–Fock": 1.3, "MP2": 1.29, "CCSD(T)": 1.292}, {"member": "Os", "r²SCAN": 1.288, "LDA": 1.28, "PBE0": 1.288, "ωB97M-V": 1.289, "Hartree–Fock": 1.301, "MP2": 1.29, "CCSD(T)": 1.292}, {"member": "Ir", "r²SCAN": 1.292, "LDA": 1.283, "PBE0": 1.292, "ωB97M-V": 1.293, "Hartree–Fock": 1.305, "MP2": 1.291, "CCSD(T)": 1.295}, {"member": "Au", "r²SCAN": 1.316, "LDA": 1.31, "PBE0": 1.317, "ωB97M-V": 1.319, "Hartree–Fock": 1.326, "MP2": 1.317, "CCSD(T)": 1.32}, {"member": "Hg", "r²SCAN": 1.333, "LDA": 1.327, "PBE0": 1.333, "ωB97M-V": 1.334, "Hartree–Fock": 1.34, "MP2": 1.333, "CCSD(T)": 1.336}, {"member": "Tl", "r²SCAN": 1.336, "LDA": 1.329, "PBE0": 1.336, "ωB97M-V": 1.337, "Hartree–Fock": 1.344, "MP2": 1.336, "CCSD(T)": 1.338}, {"member": "Pb", "r²SCAN": 1.337, "LDA": 1.33, "PBE0": 1.337, "ωB97M-V": 1.338, "Hartree–Fock": 1.346, "MP2": 1.336, "CCSD(T)": 1.339}, {"member": "Bi", "r²SCAN": 1.339, "LDA": 1.331, "PBE0": 1.338, "ωB97M-V": 1.339, "Hartree–Fock": 1.348, "MP2": 1.337, "CCSD(T)": 1.339}], "agreement": {"margin": 0.005, "all methods but Hartree–Fock": {"on_each_member's_sign": {"agree": 67, "disagree": 0}, "on_each_pair's_order": {"agree": 2090, "disagree": 0, "too_close_to_tell": 121}}, "all methods": {"on_each_member's_sign": {"agree": 67, "disagree": 0}, "on_each_pair's_order": {"agree": 2075, "disagree": 0, "too_close_to_tell": 136}}, "LDA against r²SCAN": {"on_each_member's_sign": {"agree": 67, "disagree": 0}, "on_each_pair's_order": {"agree": 2099, "disagree": 0, "too_close_to_tell": 112}, "mean_difference": -0.00652, "mean_absolute_difference_as_percent_of_the_mean_size": 0.6, "mean_absolute_difference_in_changes_between_members_as_percent_of_their_mean_size": 1.1}, "PBE0 against r²SCAN": {"on_each_member's_sign": {"agree": 67, "disagree": 0}, "on_each_pair's_order": {"agree": 2109, "disagree": 0, "too_close_to_tell": 102}, "mean_difference": 7.46e-05, "mean_absolute_difference_as_percent_of_the_mean_size": 0.0, "mean_absolute_difference_in_changes_between_members_as_percent_of_their_mean_size": 0.5}, "ωB97M-V against r²SCAN": {"on_each_member's_sign": {"agree": 67, "disagree": 0}, "on_each_pair's_order": {"agree": 2105, "disagree": 0, "too_close_to_tell": 106}, "mean_difference": 0.00118, "mean_absolute_difference_as_percent_of_the_mean_size": 0.1, "mean_absolute_difference_in_changes_between_members_as_percent_of_their_mean_size": 0.8}, "MP2 against r²SCAN": {"on_each_member's_sign": {"agree": 67, "disagree": 0}, "on_each_pair's_order": {"agree": 2103, "disagree": 0, "too_close_to_tell": 108}, "mean_difference": 0.000522, "mean_absolute_difference_as_percent_of_the_mean_size": 0.1, "mean_absolute_difference_in_changes_between_members_as_percent_of_their_mean_size": 1.3}, "CCSD(T) against r²SCAN": {"on_each_member's_sign": {"agree": 67, "disagree": 0}, "on_each_pair's_order": {"agree": 2112, "disagree": 0, "too_close_to_tell": 99}, "mean_difference": 0.00272, "mean_absolute_difference_as_percent_of_the_mean_size": 0.2, "mean_absolute_difference_in_changes_between_members_as_percent_of_their_mean_size": 1.1}, "Hartree–Fock against r²SCAN": {"on_each_member's_sign": {"agree": 67, "disagree": 0}, "on_each_pair's_order": {"agree": 2093, "disagree": 0, "too_close_to_tell": 118}, "mean_difference": 0.00901, "mean_absolute_difference_as_percent_of_the_mean_size": 0.8, "mean_absolute_difference_in_changes_between_members_as_percent_of_their_mean_size": 2.5}}}, {"quantity": "the closest approach at 100 eV less the ZBL formula's, in % of that", "methods_and_checks": [{"for": ["He", "Li", "Be", "B", "C", "N", "O", "F", "Ne", "Na", "Mg", "Al", "Si", "P", "S", "Cl", "Ar", "K", "Ca", "Sc", "Ti", "V", "Cr", "Mn", "Fe", "Co", "Ni", "Zn", "Ga", "Ge", "As", "Se", "Br", "Kr", "Rb", "Sr", "Y", "Zr", "Nb", "Mo", "Ru", "Rh", "Pd", "Ag", "Cd", "In", "Sn", "Sb", "Te", "I", "Xe", "Cs", "Ba", "La", "Lu", "Hf", "Ta", "W", "Re", "Os", "Ir", "Au", "Hg", "Tl", "Pb", "Bi"], "about": "All-electron calculations in PySCF, spin-unrestricted, with scalar relativity (spin-free X2C), Gaussian nuclei, density fitting and no spin–orbit coupling. The basis is Dyall's uncontracted all-electron triple-zeta one, to which we added even-tempered diffuse functions, and d and f functions in its gaps. It has no counterpoise correction. Of the functionals, r²SCAN is the main one, and only ωB97M-V has a term for dispersion. At each distance r²SCAN searched the spins and the numbers of filled σ, π, δ and φ orbitals, in the like double-zeta basis, with real orbitals and the symmetry C2v. It moved one electron at a time, tried the neighbouring distances' configurations and orbitals, and tried opposite spins on the two atoms. The other methods ranked up to twelve of its configurations within 2 eV of its lowest, in that basis. Its own lowest few and each of theirs were then run in the triple-zeta basis, where each method gives its lowest. They all start from r²SCAN's orbitals, so they can miss a state that it puts higher or lacks, as where Hartree–Fock would part the two spins further, or slide into another of the same symmetry. No solution's stability was tested, so one may be a saddle point, and too high. For each free atom, up to eight within 2 eV were run in every method. A d-block atom was also run from every high-spin filling of its s and d orbitals, and of their hybrids. Under about 100 eV, Hartree–Fock then made a like search of its own for the pair, and gives the lower of its two results. MP2 and CCSD(T) weren't run on that search's states. The turning point of a head-on collision with that energy in the centre-of-mass frame, by interpolating each method's energies. MP2 and CCSD(T) freeze the inner shells of heavy pairs. Hartree–Fock has no correlation, so it's also tallied apart. Pairs of noble gases missed our check against 26 curves of 14 pairs, which were fitted to the scattering of fast beams between 1954 and 1974, and mostly come from one review (Leonas, Sov. Phys. Usp. 15, 266 (1973)). At the middles of those curves, from 0.4 to 78 eV, r²SCAN's closest approach is off by a mean 5.4% (the mark was 5%, the signed mean is +3.7% and the worst 13%), CCSD(T)'s by 5.4% and the ZBL formula's by 9.7%. In its changes between pairs, of a mean 0.61 Å, r²SCAN is off by 21% (the mark was a third), with the right sign in 219 of the 222 over 0.1 Å. Other pairs are unchecked."}, {"for": ["Tc"], "about": "All-electron calculations in PySCF, spin-unrestricted, with scalar relativity (spin-free X2C), Gaussian nuclei, density fitting and no spin–orbit coupling. The basis is Dyall's uncontracted all-electron triple-zeta one, to which we added even-tempered diffuse functions, and d and f functions in its gaps. It has no counterpoise correction. Of the functionals, r²SCAN is the main one, and only ωB97M-V has a term for dispersion. At each distance r²SCAN searched the spins and the numbers of filled σ, π, δ and φ orbitals, in the like double-zeta basis, with real orbitals and the symmetry C2v. It moved one electron at a time, tried the neighbouring distances' configurations and orbitals, and tried opposite spins on the two atoms. The other methods ranked up to twelve of its configurations within 2 eV of its lowest, in that basis. Its own lowest few and each of theirs were then run in the triple-zeta basis, where each method gives its lowest. They all start from r²SCAN's orbitals, so they can miss a state that it puts higher or lacks, as where Hartree–Fock would part the two spins further, or slide into another of the same symmetry. No solution's stability was tested, so one may be a saddle point, and too high. For each free atom, up to eight within 2 eV were run in every method. A d-block atom was also run from every high-spin filling of its s and d orbitals, and of their hybrids. Under about 100 eV, Hartree–Fock then made a like search of its own for the pair, and gives the lower of its two results. MP2 and CCSD(T) weren't run on that search's states. Since r²SCAN doesn't keep Tc's d⁵s², every method, with MP2 and CCSD(T), was also run under about 15 eV from the free atoms' Hartree–Fock orbitals, with Tc in that state and any spins opposed, and gives its lowest result. The turning point of a head-on collision with that energy in the centre-of-mass frame, by interpolating each method's energies. MP2 and CCSD(T) freeze the inner shells of heavy pairs. Hartree–Fock has no correlation, so it's also tallied apart. Pairs of noble gases missed our check against 26 curves of 14 pairs, which were fitted to the scattering of fast beams between 1954 and 1974, and mostly come from one review (Leonas, Sov. Phys. Usp. 15, 266 (1973)). At the middles of those curves, from 0.4 to 78 eV, r²SCAN's closest approach is off by a mean 5.4% (the mark was 5%, the signed mean is +3.7% and the worst 13%), CCSD(T)'s by 5.4% and the ZBL formula's by 9.7%. In its changes between pairs, of a mean 0.61 Å, r²SCAN is off by 21% (the mark was a third), with the right sign in 219 of the 222 over 0.1 Å. Other pairs are unchecked."}], "members": [{"member": "He", "r²SCAN": -6.2, "LDA": -6.6, "PBE0": -6.3, "ωB97M-V": -6.2, "Hartree–Fock": -6.1, "MP2": -6.2, "CCSD(T)": -6.2}, {"member": "Li", "r²SCAN": -4.0, "LDA": -4.6, "PBE0": -4.0, "ωB97M-V": -4.0, "Hartree–Fock": -3.4, "MP2": -3.4, "CCSD(T)": -3.5}, {"member": "Be", "r²SCAN": -4.0, "LDA": -4.4, "PBE0": -4.0, "ωB97M-V": -3.9, "Hartree–Fock": -3.7, "MP2": -3.8, "CCSD(T)": -3.7}, {"member": "B", "r²SCAN": -5.9, "LDA": -6.3, "PBE0": -5.9, "ωB97M-V": -5.8, "Hartree–Fock": -5.4, "MP2": -5.8, "CCSD(T)": -5.7}, {"member": "C", "r²SCAN": -6.9, "LDA": -7.5, "PBE0": -7.0, "ωB97M-V": -6.9, "Hartree–Fock": -6.4, "MP2": -6.9, "CCSD(T)": -6.8}, {"member": "N", "r²SCAN": -7.3, "LDA": -7.9, "PBE0": -7.3, "ωB97M-V": -7.3, "Hartree–Fock": -6.5, "MP2": -7.3, "CCSD(T)": -7.2}, {"member": "O", "r²SCAN": -6.8, "LDA": -7.4, "PBE0": -6.9, "ωB97M-V": -6.8, "Hartree–Fock": -6.1, "MP2": -6.8, "CCSD(T)": -6.6}, {"member": "F", "r²SCAN": -5.9, "LDA": -6.4, "PBE0": -5.9, "ωB97M-V": -5.8, "Hartree–Fock": -5.3, "MP2": -5.7, "CCSD(T)": -5.6}, {"member": "Ne", "r²SCAN": -3.3, "LDA": -3.8, "PBE0": -3.3, "ωB97M-V": -3.2, "Hartree–Fock": -3.0, "MP2": -3.1, "CCSD(T)": -3.0}, {"member": "Na", "r²SCAN": -2.4, "LDA": -2.9, "PBE0": -2.4, "ωB97M-V": -2.3, "Hartree–Fock": -2.0, "MP2": -2.2, "CCSD(T)": -2.2}, {"member": "Mg", "r²SCAN": -2.2, "LDA": -2.6, "PBE0": -2.2, "ωB97M-V": -2.0, "Hartree–Fock": -1.8, "MP2": -2.1, "CCSD(T)": -2.0}, {"member": "Al", "r²SCAN": -2.8, "LDA": -3.2, "PBE0": -2.8, "ωB97M-V": -2.7, "Hartree–Fock": -2.3, "MP2": -2.6, "CCSD(T)": -2.5}, {"member": "Si", "r²SCAN": -3.5, "LDA": -4.0, "PBE0": -3.4, "ωB97M-V": -3.4, "Hartree–Fock": -2.9, "MP2": -3.4, "CCSD(T)": -3.3}, {"member": "P", "r²SCAN": -4.0, "LDA": -4.5, "PBE0": -4.0, "ωB97M-V": -4.0, "Hartree–Fock": -3.3, "MP2": -4.0, "CCSD(T)": -3.8}, {"member": "S", "r²SCAN": -3.8, "LDA": -4.4, "PBE0": -3.8, "ωB97M-V": -3.8, "Hartree–Fock": -3.2, "MP2": -3.8, "CCSD(T)": -3.7}, {"member": "Cl", "r²SCAN": -3.0, "LDA": -3.6, "PBE0": -3.1, "ωB97M-V": -3.0, "Hartree–Fock": -2.4, "MP2": -3.1, "CCSD(T)": -2.9}, {"member": "Ar", "r²SCAN": -1.1, "LDA": -1.7, "PBE0": -1.1, "ωB97M-V": -1.0, "Hartree–Fock": -0.4, "MP2": -1.0, "CCSD(T)": -0.9}, {"member": "K", "r²SCAN": -1.1, "LDA": -1.7, "PBE0": -1.1, "ωB97M-V": -1.0, "Hartree–Fock": -0.2, "MP2": -1.0, "CCSD(T)": -0.8}, {"member": "Ca", "r²SCAN": -1.5, "LDA": -2.1, "PBE0": -1.5, "ωB97M-V": -1.3, "Hartree–Fock": -0.4, "MP2": -1.4, "CCSD(T)": -1.1}, {"member": "Sc", "r²SCAN": -2.5, "LDA": -3.1, "PBE0": -2.5, "ωB97M-V": -2.3, "Hartree–Fock": -1.5, "MP2": -2.2, "CCSD(T)": -2.0}, {"member": "Ti", "r²SCAN": -3.4, "LDA": -4.1, "PBE0": -3.4, "ωB97M-V": -3.2, "Hartree–Fock": -2.4, "MP2": -3.3, "CCSD(T)": -3.0}, {"member": "V", "r²SCAN": -4.0, "LDA": -4.7, "PBE0": -4.0, "ωB97M-V": -3.9, "Hartree–Fock": -2.9, "MP2": -4.1, "CCSD(T)": -3.8}, {"member": "Cr", "r²SCAN": -4.3, "LDA": -5.1, "PBE0": -4.3, "ωB97M-V": -4.3, "Hartree–Fock": -3.3, "MP2": -4.5, "CCSD(T)": -4.2}, {"member": "Mn", "r²SCAN": -5.0, "LDA": -5.7, "PBE0": -4.9, "ωB97M-V": -4.7, "Hartree–Fock": -3.6, "MP2": -4.7, "CCSD(T)": -4.5}, {"member": "Fe", "r²SCAN": -6.0, "LDA": -6.6, "PBE0": -5.9, "ωB97M-V": -5.7, "Hartree–Fock": -4.6, "MP2": -5.9, "CCSD(T)": -5.6}, {"member": "Co", "r²SCAN": -6.5, "LDA": -7.2, "PBE0": -6.4, "ωB97M-V": -6.3, "Hartree–Fock": -5.2, "MP2": -6.5, "CCSD(T)": -6.2}, {"member": "Ni", "r²SCAN": -7.0, "LDA": -7.5, "PBE0": -6.9, "ωB97M-V": -6.8, "Hartree–Fock": -5.9, "MP2": -7.0, "CCSD(T)": -6.8}, {"member": "Zn", "r²SCAN": -6.3, "LDA": -6.6, "PBE0": -6.2, "ωB97M-V": -6.1, "Hartree–Fock": -5.9, "MP2": -6.3, "CCSD(T)": -6.2}, {"member": "Ga", "r²SCAN": -6.4, "LDA": -6.8, "PBE0": -6.3, "ωB97M-V": -6.2, "Hartree–Fock": -5.9, "MP2": -6.4, "CCSD(T)": -6.3}, {"member": "Ge", "r²SCAN": -6.4, "LDA": -6.8, "PBE0": -6.4, "ωB97M-V": -6.3, "Hartree–Fock": -5.9, "MP2": -6.5, "CCSD(T)": -6.3}, {"member": "As", "r²SCAN": -6.3, "LDA": -6.8, "PBE0": -6.3, "ωB97M-V": -6.3, "Hartree–Fock": -5.7, "MP2": -6.4, "CCSD(T)": -6.3}, {"member": "Se", "r²SCAN": -5.7, "LDA": -6.2, "PBE0": -5.7, "ωB97M-V": -5.6, "Hartree–Fock": -5.2, "MP2": -5.6, "CCSD(T)": -5.5}, {"member": "Br", "r²SCAN": -4.7, "LDA": -5.2, "PBE0": -4.7, "ωB97M-V": -4.6, "Hartree–Fock": -4.2, "MP2": -4.7, "CCSD(T)": -4.6}, {"member": "Kr", "r²SCAN": -2.7, "LDA": -3.2, "PBE0": -2.7, "ωB97M-V": -2.6, "Hartree–Fock": -2.2, "MP2": -2.7, "CCSD(T)": -2.6}, {"member": "Rb", "r²SCAN": -2.3, "LDA": -2.8, "PBE0": -2.3, "ωB97M-V": -2.2, "Hartree–Fock": -1.7, "MP2": -2.3, "CCSD(T)": -2.1}, {"member": "Sr", "r²SCAN": -2.2, "LDA": -2.6, "PBE0": -2.2, "ωB97M-V": -2.0, "Hartree–Fock": -1.5, "MP2": -2.1, "CCSD(T)": -1.9}, {"member": "Y", "r²SCAN": -2.5, "LDA": -3.0, "PBE0": -2.5, "ωB97M-V": -2.4, "Hartree–Fock": -1.8, "MP2": -2.5, "CCSD(T)": -2.3}, {"member": "Zr", "r²SCAN": -2.8, "LDA": -3.4, "PBE0": -2.9, "ωB97M-V": -2.8, "Hartree–Fock": -2.2, "MP2": -2.8, "CCSD(T)": -2.6}, {"member": "Nb", "r²SCAN": -3.0, "LDA": -3.6, "PBE0": -3.1, "ωB97M-V": -3.1, "Hartree–Fock": -2.2, "MP2": -3.1, "CCSD(T)": -2.9}, {"member": "Mo", "r²SCAN": -3.0, "LDA": -3.8, "PBE0": -3.1, "ωB97M-V": -3.2, "Hartree–Fock": -2.1, "MP2": -3.2, "CCSD(T)": -3.0}, {"member": "Tc", "r²SCAN": -3.5, "LDA": -4.2, "PBE0": -3.6, "ωB97M-V": -3.6, "Hartree–Fock": -2.4, "MP2": -3.6, "CCSD(T)": -3.3}, {"member": "Ru", "r²SCAN": -3.7, "LDA": -4.4, "PBE0": -3.7, "ωB97M-V": -3.7, "Hartree–Fock": -2.7, "MP2": -3.8, "CCSD(T)": -3.6}, {"member": "Rh", "r²SCAN": -3.6, "LDA": -4.2, "PBE0": -3.5, "ωB97M-V": -3.5, "Hartree–Fock": -2.6, "MP2": -3.6, "CCSD(T)": -3.4}, {"member": "Pd", "r²SCAN": -3.1, "LDA": -3.6, "PBE0": -3.1, "ωB97M-V": -2.9, "Hartree–Fock": -2.5, "MP2": -3.0, "CCSD(T)": -2.9}, {"member": "Ag", "r²SCAN": -2.5, "LDA": -2.9, "PBE0": -2.4, "ωB97M-V": -2.3, "Hartree–Fock": -1.7, "MP2": -2.4, "CCSD(T)": -2.2}, {"member": "Cd", "r²SCAN": -1.9, "LDA": -2.3, "PBE0": -1.9, "ωB97M-V": -1.7, "Hartree–Fock": -1.3, "MP2": -1.9, "CCSD(T)": -1.7}, {"member": "In", "r²SCAN": -2.0, "LDA": -2.5, "PBE0": -2.0, "ωB97M-V": -1.9, "Hartree–Fock": -1.4, "MP2": -2.1, "CCSD(T)": -1.9}, {"member": "Sn", "r²SCAN": -2.3, "LDA": -2.8, "PBE0": -2.3, "ωB97M-V": -2.2, "Hartree–Fock": -1.6, "MP2": -2.3, "CCSD(T)": -2.2}, {"member": "Sb", "r²SCAN": -2.5, "LDA": -3.0, "PBE0": -2.5, "ωB97M-V": -2.4, "Hartree–Fock": -1.8, "MP2": -2.6, "CCSD(T)": -2.4}, {"member": "Te", "r²SCAN": -2.2, "LDA": -2.7, "PBE0": -2.2, "ωB97M-V": -2.1, "Hartree–Fock": -1.5, "MP2": -2.3, "CCSD(T)": -2.1}, {"member": "I", "r²SCAN": -1.6, "LDA": -2.1, "PBE0": -1.6, "ωB97M-V": -1.5, "Hartree–Fock": -1.0, "MP2": -1.4, "CCSD(T)": -1.3}, {"member": "Xe", "r²SCAN": -0.2, "LDA": -0.8, "PBE0": -0.2, "ωB97M-V": -0.1, "Hartree–Fock": 0.4, "MP2": 0.0, "CCSD(T)": 0.1}, {"member": "Cs", "r²SCAN": -0.3, "LDA": -0.8, "PBE0": -0.3, "ωB97M-V": -0.2, "Hartree–Fock": 0.5, "MP2": -0.1, "CCSD(T)": 0.0}, {"member": "Ba", "r²SCAN": -0.8, "LDA": -1.3, "PBE0": -0.7, "ωB97M-V": -0.6, "Hartree–Fock": 0.2, "MP2": -0.4, "CCSD(T)": -0.3}, {"member": "La", "r²SCAN": -1.7, "LDA": -2.4, "PBE0": -1.7, "ωB97M-V": -1.6, "Hartree–Fock": -0.5, "MP2": -1.5, "CCSD(T)": -1.3}, {"member": "Lu", "r²SCAN": -7.3, "LDA": -7.7, "PBE0": -7.2, "ωB97M-V": -7.1, "Hartree–Fock": -6.7, "MP2": -7.4, "CCSD(T)": -7.1}, {"member": "Hf", "r²SCAN": -7.1, "LDA": -7.6, "PBE0": -7.1, "ωB97M-V": -6.9, "Hartree–Fock": -6.6, "MP2": -7.3, "CCSD(T)": -7.0}, {"member": "Ta", "r²SCAN": -6.9, "LDA": -7.4, "PBE0": -6.9, "ωB97M-V": -6.8, "Hartree–Fock": -6.3, "MP2": -7.1, "CCSD(T)": -6.8}, {"member": "W", "r²SCAN": -6.5, "LDA": -7.1, "PBE0": -6.5, "ωB97M-V": -6.5, "Hartree–Fock": -5.7, "MP2": -6.7, "CCSD(T)": -6.5}, {"member": "Re", "r²SCAN": -6.4, "LDA": -7.0, "PBE0": -6.4, "ωB97M-V": -6.3, "Hartree–Fock": -5.4, "MP2": -6.1, "CCSD(T)": -6.0}, {"member": "Os", "r²SCAN": -6.4, "LDA": -7.0, "PBE0": -6.4, "ωB97M-V": -6.3, "Hartree–Fock": -5.5, "MP2": -6.3, "CCSD(T)": -6.1}, {"member": "Ir", "r²SCAN": -6.3, "LDA": -6.9, "PBE0": -6.3, "ωB97M-V": -6.2, "Hartree–Fock": -5.3, "MP2": -6.3, "CCSD(T)": -6.1}, {"member": "Au", "r²SCAN": -4.8, "LDA": -5.2, "PBE0": -4.7, "ωB97M-V": -4.6, "Hartree–Fock": -4.0, "MP2": -4.7, "CCSD(T)": -4.5}, {"member": "Hg", "r²SCAN": -3.7, "LDA": -4.1, "PBE0": -3.7, "ωB97M-V": -3.6, "Hartree–Fock": -3.2, "MP2": -3.7, "CCSD(T)": -3.5}, {"member": "Tl", "r²SCAN": -3.6, "LDA": -4.0, "PBE0": -3.6, "ωB97M-V": -3.5, "Hartree–Fock": -3.0, "MP2": -3.6, "CCSD(T)": -3.4}, {"member": "Pb", "r²SCAN": -3.6, "LDA": -4.1, "PBE0": -3.6, "ωB97M-V": -3.5, "Hartree–Fock": -3.0, "MP2": -3.7, "CCSD(T)": -3.5}, {"member": "Bi", "r²SCAN": -3.6, "LDA": -4.2, "PBE0": -3.7, "ωB97M-V": -3.6, "Hartree–Fock": -3.0, "MP2": -3.7, "CCSD(T)": -3.5}], "agreement": {"margin": 0.5, "all methods but Hartree–Fock": {"on_each_member's_sign": {"agree": 64, "disagree": 0, "too_close_to_tell": 3}, "on_each_pair's_order": {"agree": 1749, "disagree": 0, "too_close_to_tell": 462}}, "all methods": {"on_each_member's_sign": {"agree": 60, "disagree": 0, "too_close_to_tell": 7}, "on_each_pair's_order": {"agree": 1686, "disagree": 2, "too_close_to_tell": 523}}, "LDA against r²SCAN": {"on_each_member's_sign": {"agree": 65, "disagree": 0, "too_close_to_tell": 2}, "on_each_pair's_order": {"agree": 1784, "disagree": 0, "too_close_to_tell": 427}, "mean_difference": -0.536, "mean_absolute_difference_as_percent_of_the_mean_size": 13.5, "mean_absolute_difference_in_changes_between_members_as_percent_of_their_mean_size": 5.2}, "PBE0 against r²SCAN": {"on_each_member's_sign": {"agree": 65, "disagree": 0, "too_close_to_tell": 2}, "on_each_pair's_order": {"agree": 1801, "disagree": 0, "too_close_to_tell": 410}, "mean_difference": 0.00448, "mean_absolute_difference_as_percent_of_the_mean_size": 0.8, "mean_absolute_difference_in_changes_between_members_as_percent_of_their_mean_size": 2.4}, "ωB97M-V against r²SCAN": {"on_each_member's_sign": {"agree": 65, "disagree": 0, "too_close_to_tell": 2}, "on_each_pair's_order": {"agree": 1789, "disagree": 0, "too_close_to_tell": 422}, "mean_difference": 0.0985, "mean_absolute_difference_as_percent_of_the_mean_size": 2.8, "mean_absolute_difference_in_changes_between_members_as_percent_of_their_mean_size": 4.2}, "MP2 against r²SCAN": {"on_each_member's_sign": {"agree": 64, "disagree": 0, "too_close_to_tell": 3}, "on_each_pair's_order": {"agree": 1785, "disagree": 0, "too_close_to_tell": 426}, "mean_difference": 0.0418, "mean_absolute_difference_as_percent_of_the_mean_size": 2.8, "mean_absolute_difference_in_changes_between_members_as_percent_of_their_mean_size": 7.2}, "CCSD(T) against r²SCAN": {"on_each_member's_sign": {"agree": 64, "disagree": 0, "too_close_to_tell": 3}, "on_each_pair's_order": {"agree": 1785, "disagree": 0, "too_close_to_tell": 426}, "mean_difference": 0.21, "mean_absolute_difference_as_percent_of_the_mean_size": 5.3, "mean_absolute_difference_in_changes_between_members_as_percent_of_their_mean_size": 6.1}, "Hartree–Fock against r²SCAN": {"on_each_member's_sign": {"agree": 60, "disagree": 0, "too_close_to_tell": 7}, "on_each_pair's_order": {"agree": 1733, "disagree": 0, "too_close_to_tell": 478}, "mean_difference": 0.724, "mean_absolute_difference_as_percent_of_the_mean_size": 18.2, "mean_absolute_difference_in_changes_between_members_as_percent_of_their_mean_size": 12.9}}}, {"quantity": "the closest approach at 1000 eV, in Å", "methods_and_checks": [{"for": ["He", "Li", "Be", "B", "C", "N", "O", "F", "Ne", "Na", "Mg", "Al", "Si", "P", "S", "Cl", "Ar", "K", "Ca", "Sc", "Ti", "V", "Cr", "Mn", "Fe", "Co", "Ni", "Zn", "Ga", "Ge", "As", "Se", "Br", "Kr", "Rb", "Sr", "Y", "Zr", "Nb", "Mo", "Ru", "Rh", "Pd", "Ag", "Cd", "In", "Sn", "Sb", "Te", "I", "Xe", "Cs", "Ba", "La", "Lu", "Hf", "Ta", "W", "Re", "Os", "Ir", "Au", "Hg", "Tl", "Pb", "Bi"], "about": "All-electron calculations in PySCF, spin-unrestricted, with scalar relativity (spin-free X2C), Gaussian nuclei, density fitting and no spin–orbit coupling. The basis is Dyall's uncontracted all-electron triple-zeta one, to which we added even-tempered diffuse functions, and d and f functions in its gaps. It has no counterpoise correction. Of the functionals, r²SCAN is the main one, and only ωB97M-V has a term for dispersion. At each distance r²SCAN searched the spins and the numbers of filled σ, π, δ and φ orbitals, in the like double-zeta basis, with real orbitals and the symmetry C2v. It moved one electron at a time, tried the neighbouring distances' configurations and orbitals, and tried opposite spins on the two atoms. The other methods ranked up to twelve of its configurations within 2 eV of its lowest, in that basis. Its own lowest few and each of theirs were then run in the triple-zeta basis, where each method gives its lowest. They all start from r²SCAN's orbitals, so they can miss a state that it puts higher or lacks, as where Hartree–Fock would part the two spins further, or slide into another of the same symmetry. No solution's stability was tested, so one may be a saddle point, and too high. For each free atom, up to eight within 2 eV were run in every method. A d-block atom was also run from every high-spin filling of its s and d orbitals, and of their hybrids. Under about 100 eV, Hartree–Fock then made a like search of its own for the pair, and gives the lower of its two results. MP2 and CCSD(T) weren't run on that search's states. The turning point of a head-on collision with that energy in the centre-of-mass frame, by interpolating each method's energies. MP2 and CCSD(T) freeze the inner shells of heavy pairs. Hartree–Fock has no correlation, so it's also tallied apart. Pairs of noble gases missed our check against 26 curves of 14 pairs, which were fitted to the scattering of fast beams between 1954 and 1974, and mostly come from one review (Leonas, Sov. Phys. Usp. 15, 266 (1973)). At the middles of those curves, from 0.4 to 78 eV, r²SCAN's closest approach is off by a mean 5.4% (the mark was 5%, the signed mean is +3.7% and the worst 13%), CCSD(T)'s by 5.4% and the ZBL formula's by 9.7%. In its changes between pairs, of a mean 0.61 Å, r²SCAN is off by 21% (the mark was a third), with the right sign in 219 of the 222 over 0.1 Å. Other pairs are unchecked."}, {"for": ["Tc"], "about": "All-electron calculations in PySCF, spin-unrestricted, with scalar relativity (spin-free X2C), Gaussian nuclei, density fitting and no spin–orbit coupling. The basis is Dyall's uncontracted all-electron triple-zeta one, to which we added even-tempered diffuse functions, and d and f functions in its gaps. It has no counterpoise correction. Of the functionals, r²SCAN is the main one, and only ωB97M-V has a term for dispersion. At each distance r²SCAN searched the spins and the numbers of filled σ, π, δ and φ orbitals, in the like double-zeta basis, with real orbitals and the symmetry C2v. It moved one electron at a time, tried the neighbouring distances' configurations and orbitals, and tried opposite spins on the two atoms. The other methods ranked up to twelve of its configurations within 2 eV of its lowest, in that basis. Its own lowest few and each of theirs were then run in the triple-zeta basis, where each method gives its lowest. They all start from r²SCAN's orbitals, so they can miss a state that it puts higher or lacks, as where Hartree–Fock would part the two spins further, or slide into another of the same symmetry. No solution's stability was tested, so one may be a saddle point, and too high. For each free atom, up to eight within 2 eV were run in every method. A d-block atom was also run from every high-spin filling of its s and d orbitals, and of their hybrids. Under about 100 eV, Hartree–Fock then made a like search of its own for the pair, and gives the lower of its two results. MP2 and CCSD(T) weren't run on that search's states. Since r²SCAN doesn't keep Tc's d⁵s², every method, with MP2 and CCSD(T), was also run under about 15 eV from the free atoms' Hartree–Fock orbitals, with Tc in that state and any spins opposed, and gives its lowest result. The turning point of a head-on collision with that energy in the centre-of-mass frame, by interpolating each method's energies. MP2 and CCSD(T) freeze the inner shells of heavy pairs. Hartree–Fock has no correlation, so it's also tallied apart. Pairs of noble gases missed our check against 26 curves of 14 pairs, which were fitted to the scattering of fast beams between 1954 and 1974, and mostly come from one review (Leonas, Sov. Phys. Usp. 15, 266 (1973)). At the middles of those curves, from 0.4 to 78 eV, r²SCAN's closest approach is off by a mean 5.4% (the mark was 5%, the signed mean is +3.7% and the worst 13%), CCSD(T)'s by 5.4% and the ZBL formula's by 9.7%. In its changes between pairs, of a mean 0.61 Å, r²SCAN is off by 21% (the mark was a third), with the right sign in 219 of the 222 over 0.1 Å. Other pairs are unchecked."}], "members": [{"member": "He", "r²SCAN": 0.311, "LDA": 0.311, "PBE0": 0.311, "ωB97M-V": 0.311, "Hartree–Fock": 0.311, "MP2": 0.311, "CCSD(T)": 0.311}, {"member": "Li", "r²SCAN": 0.364, "LDA": 0.364, "PBE0": 0.364, "ωB97M-V": 0.364, "Hartree–Fock": 0.364, "MP2": 0.365, "CCSD(T)": 0.364}, {"member": "Be", "r²SCAN": 0.403, "LDA": 0.403, "PBE0": 0.403, "ωB97M-V": 0.403, "Hartree–Fock": 0.404, "MP2": 0.404, "CCSD(T)": 0.404}, {"member": "B", "r²SCAN": 0.435, "LDA": 0.434, "PBE0": 0.435, "ωB97M-V": 0.435, "Hartree–Fock": 0.435, "MP2": 0.435, "CCSD(T)": 0.435}, {"member": "C", "r²SCAN": 0.461, "LDA": 0.46, "PBE0": 0.461, "ωB97M-V": 0.461, "Hartree–Fock": 0.461, "MP2": 0.461, "CCSD(T)": 0.461}, {"member": "N", "r²SCAN": 0.483, "LDA": 0.482, "PBE0": 0.483, "ωB97M-V": 0.483, "Hartree–Fock": 0.484, "MP2": 0.483, "CCSD(T)": 0.483}, {"member": "O", "r²SCAN": 0.502, "LDA": 0.501, "PBE0": 0.502, "ωB97M-V": 0.502, "Hartree–Fock": 0.503, "MP2": 0.503, "CCSD(T)": 0.503}, {"member": "F", "r²SCAN": 0.52, "LDA": 0.519, "PBE0": 0.52, "ωB97M-V": 0.52, "Hartree–Fock": 0.521, "MP2": 0.521, "CCSD(T)": 0.521}, {"member": "Ne", "r²SCAN": 0.537, "LDA": 0.536, "PBE0": 0.537, "ωB97M-V": 0.537, "Hartree–Fock": 0.538, "MP2": 0.538, "CCSD(T)": 0.538}, {"member": "Na", "r²SCAN": 0.551, "LDA": 0.55, "PBE0": 0.551, "ωB97M-V": 0.551, "Hartree–Fock": 0.552}, {"member": "Mg", "r²SCAN": 0.563, "LDA": 0.562, "PBE0": 0.563, "ωB97M-V": 0.563, "Hartree–Fock": 0.564, "MP2": 0.564, "CCSD(T)": 0.564}, {"member": "Al", "r²SCAN": 0.575, "LDA": 0.574, "PBE0": 0.575, "ωB97M-V": 0.575, "Hartree–Fock": 0.575}, {"member": "Si", "r²SCAN": 0.587, "LDA": 0.586, "PBE0": 0.587, "ωB97M-V": 0.587, "Hartree–Fock": 0.588, "MP2": 0.587, "CCSD(T)": 0.587}, {"member": "P", "r²SCAN": 0.599, "LDA": 0.597, "PBE0": 0.599, "ωB97M-V": 0.599, "Hartree–Fock": 0.6, "MP2": 0.599, "CCSD(T)": 0.599}, {"member": "S", "r²SCAN": 0.609, "LDA": 0.608, "PBE0": 0.609, "ωB97M-V": 0.609, "Hartree–Fock": 0.611, "MP2": 0.61, "CCSD(T)": 0.61}, {"member": "Cl", "r²SCAN": 0.62, "LDA": 0.618, "PBE0": 0.619, "ωB97M-V": 0.62, "Hartree–Fock": 0.621, "MP2": 0.62, "CCSD(T)": 0.62}, {"member": "Ar", "r²SCAN": 0.63, "LDA": 0.628, "PBE0": 0.629, "ωB97M-V": 0.63, "Hartree–Fock": 0.631, "MP2": 0.63, "CCSD(T)": 0.63}, {"member": "K", "r²SCAN": 0.637, "LDA": 0.635, "PBE0": 0.637, "ωB97M-V": 0.637, "Hartree–Fock": 0.638, "MP2": 0.637, "CCSD(T)": 0.637}, {"member": "Ca", "r²SCAN": 0.642, "LDA": 0.641, "PBE0": 0.642, "ωB97M-V": 0.642, "Hartree–Fock": 0.643, "MP2": 0.643, "CCSD(T)": 0.643}, {"member": "Sc", "r²SCAN": 0.646, "LDA": 0.644, "PBE0": 0.646, "ωB97M-V": 0.646, "Hartree–Fock": 0.647}, {"member": "Ti", "r²SCAN": 0.649, "LDA": 0.647, "PBE0": 0.649, "ωB97M-V": 0.649, "Hartree–Fock": 0.65}, {"member": "V", "r²SCAN": 0.651, "LDA": 0.65, "PBE0": 0.651, "ωB97M-V": 0.651, "Hartree–Fock": 0.652}, {"member": "Cr", "r²SCAN": 0.654, "LDA": 0.652, "PBE0": 0.654, "ωB97M-V": 0.654, "Hartree–Fock": 0.655}, {"member": "Mn", "r²SCAN": 0.656, "LDA": 0.655, "PBE0": 0.656, "ωB97M-V": 0.656, "Hartree–Fock": 0.657}, {"member": "Fe", "r²SCAN": 0.658, "LDA": 0.657, "PBE0": 0.658, "ωB97M-V": 0.658, "Hartree–Fock": 0.659}, {"member": "Co", "r²SCAN": 0.661, "LDA": 0.66, "PBE0": 0.661, "ωB97M-V": 0.661, "Hartree–Fock": 0.661}, {"member": "Ni", "r²SCAN": 0.664, "LDA": 0.663, "PBE0": 0.664, "ωB97M-V": 0.664, "Hartree–Fock": 0.665}, {"member": "Zn", "r²SCAN": 0.675, "LDA": 0.674, "PBE0": 0.675, "ωB97M-V": 0.675, "Hartree–Fock": 0.675}, {"member": "Ga", "r²SCAN": 0.681, "LDA": 0.679, "PBE0": 0.68, "ωB97M-V": 0.681, "Hartree–Fock": 0.681}, {"member": "Ge", "r²SCAN": 0.687, "LDA": 0.686, "PBE0": 0.687, "ωB97M-V": 0.688, "Hartree–Fock": 0.688}, {"member": "As", "r²SCAN": 0.695, "LDA": 0.694, "PBE0": 0.695, "ωB97M-V": 0.695, "Hartree–Fock": 0.696}, {"member": "Se", "r²SCAN": 0.702, "LDA": 0.701, "PBE0": 0.702, "ωB97M-V": 0.702, "Hartree–Fock": 0.703, "MP2": 0.703, "CCSD(T)": 0.703}, {"member": "Br", "r²SCAN": 0.71, "LDA": 0.709, "PBE0": 0.71, "ωB97M-V": 0.71, "Hartree–Fock": 0.711, "MP2": 0.71, "CCSD(T)": 0.71}, {"member": "Kr", "r²SCAN": 0.718, "LDA": 0.716, "PBE0": 0.718, "ωB97M-V": 0.718, "Hartree–Fock": 0.719, "MP2": 0.718, "CCSD(T)": 0.718}, {"member": "Rb", "r²SCAN": 0.724, "LDA": 0.722, "PBE0": 0.724, "ωB97M-V": 0.724, "Hartree–Fock": 0.725, "MP2": 0.724, "CCSD(T)": 0.724}, {"member": "Sr", "r²SCAN": 0.729, "LDA": 0.728, "PBE0": 0.729, "ωB97M-V": 0.729, "Hartree–Fock": 0.73, "MP2": 0.729, "CCSD(T)": 0.73}, {"member": "Y", "r²SCAN": 0.733, "LDA": 0.731, "PBE0": 0.733, "ωB97M-V": 0.733, "Hartree–Fock": 0.734, "MP2": 0.733, "CCSD(T)": 0.733}, {"member": "Zr", "r²SCAN": 0.736, "LDA": 0.735, "PBE0": 0.736, "ωB97M-V": 0.736, "Hartree–Fock": 0.738}, {"member": "Nb", "r²SCAN": 0.74, "LDA": 0.738, "PBE0": 0.739, "ωB97M-V": 0.739, "Hartree–Fock": 0.741}, {"member": "Mo", "r²SCAN": 0.742, "LDA": 0.741, "PBE0": 0.742, "ωB97M-V": 0.742, "Hartree–Fock": 0.744}, {"member": "Tc", "r²SCAN": 0.744, "LDA": 0.743, "PBE0": 0.744, "ωB97M-V": 0.744, "Hartree–Fock": 0.746}, {"member": "Ru", "r²SCAN": 0.747, "LDA": 0.745, "PBE0": 0.746, "ωB97M-V": 0.747, "Hartree–Fock": 0.748, "MP2": 0.747, "CCSD(T)": 0.747}, {"member": "Rh", "r²SCAN": 0.75, "LDA": 0.748, "PBE0": 0.75, "ωB97M-V": 0.75, "Hartree–Fock": 0.751}, {"member": "Pd", "r²SCAN": 0.754, "LDA": 0.753, "PBE0": 0.754, "ωB97M-V": 0.754, "Hartree–Fock": 0.755}, {"member": "Ag", "r²SCAN": 0.759, "LDA": 0.758, "PBE0": 0.759, "ωB97M-V": 0.759, "Hartree–Fock": 0.761}, {"member": "Cd", "r²SCAN": 0.764, "LDA": 0.763, "PBE0": 0.764, "ωB97M-V": 0.765, "Hartree–Fock": 0.766}, {"member": "In", "r²SCAN": 0.768, "LDA": 0.767, "PBE0": 0.768, "ωB97M-V": 0.768, "Hartree–Fock": 0.77}, {"member": "Sn", "r²SCAN": 0.773, "LDA": 0.771, "PBE0": 0.772, "ωB97M-V": 0.773, "Hartree–Fock": 0.775}, {"member": "Sb", "r²SCAN": 0.777, "LDA": 0.775, "PBE0": 0.777, "ωB97M-V": 0.777, "Hartree–Fock": 0.779}, {"member": "Te", "r²SCAN": 0.781, "LDA": 0.779, "PBE0": 0.781, "ωB97M-V": 0.782, "Hartree–Fock": 0.784}, {"member": "I", "r²SCAN": 0.785, "LDA": 0.783, "PBE0": 0.785, "ωB97M-V": 0.785, "Hartree–Fock": 0.788, "MP2": 0.787, "CCSD(T)": 0.787}, {"member": "Xe", "r²SCAN": 0.789, "LDA": 0.787, "PBE0": 0.789, "ωB97M-V": 0.789, "Hartree–Fock": 0.792, "MP2": 0.79, "CCSD(T)": 0.791}, {"member": "Cs", "r²SCAN": 0.79, "LDA": 0.788, "PBE0": 0.79, "ωB97M-V": 0.791, "Hartree–Fock": 0.794, "MP2": 0.792, "CCSD(T)": 0.792}, {"member": "Ba", "r²SCAN": 0.79, "LDA": 0.788, "PBE0": 0.79, "ωB97M-V": 0.79, "Hartree–Fock": 0.794, "MP2": 0.791, "CCSD(T)": 0.792}, {"member": "La", "r²SCAN": 0.788, "LDA": 0.785, "PBE0": 0.788, "ωB97M-V": 0.788, "Hartree–Fock": 0.792, "MP2": 0.789, "CCSD(T)": 0.79}, {"member": "Lu", "r²SCAN": 0.773, "LDA": 0.772, "PBE0": 0.773, "ωB97M-V": 0.773, "Hartree–Fock": 0.773}, {"member": "Hf", "r²SCAN": 0.776, "LDA": 0.775, "PBE0": 0.776, "ωB97M-V": 0.776, "Hartree–Fock": 0.776}, {"member": "Ta", "r²SCAN": 0.779, "LDA": 0.778, "PBE0": 0.779, "ωB97M-V": 0.779, "Hartree–Fock": 0.78}, {"member": "W", "r²SCAN": 0.782, "LDA": 0.781, "PBE0": 0.782, "ωB97M-V": 0.782, "Hartree–Fock": 0.783}, {"member": "Re", "r²SCAN": 0.785, "LDA": 0.784, "PBE0": 0.785, "ωB97M-V": 0.785, "Hartree–Fock": 0.786}, {"member": "Os", "r²SCAN": 0.788, "LDA": 0.787, "PBE0": 0.788, "ωB97M-V": 0.788, "Hartree–Fock": 0.789}, {"member": "Ir", "r²SCAN": 0.792, "LDA": 0.791, "PBE0": 0.792, "ωB97M-V": 0.792, "Hartree–Fock": 0.793}, {"member": "Au", "r²SCAN": 0.803, "LDA": 0.802, "PBE0": 0.803, "ωB97M-V": 0.803, "Hartree–Fock": 0.804}, {"member": "Hg", "r²SCAN": 0.809, "LDA": 0.808, "PBE0": 0.809, "ωB97M-V": 0.809, "Hartree–Fock": 0.81}, {"member": "Tl", "r²SCAN": 0.814, "LDA": 0.812, "PBE0": 0.814, "ωB97M-V": 0.814, "Hartree–Fock": 0.815}, {"member": "Pb", "r²SCAN": 0.819, "LDA": 0.817, "PBE0": 0.819, "ωB97M-V": 0.819, "Hartree–Fock": 0.821}, {"member": "Bi", "r²SCAN": 0.824, "LDA": 0.823, "PBE0": 0.824, "ωB97M-V": 0.825, "Hartree–Fock": 0.826}], "agreement": {"margin": 0.005, "all methods but Hartree–Fock": {"on_each_member's_sign": {"agree": 67, "disagree": 0}, "on_each_pair's_order": {"agree": 2130, "disagree": 0, "too_close_to_tell": 81}}, "all methods": {"on_each_member's_sign": {"agree": 67, "disagree": 0}, "on_each_pair's_order": {"agree": 2127, "disagree": 0, "too_close_to_tell": 84}}, "LDA against r²SCAN": {"on_each_member's_sign": {"agree": 67, "disagree": 0}, "on_each_pair's_order": {"agree": 2130, "disagree": 0, "too_close_to_tell": 81}, "mean_difference": -0.00133, "mean_absolute_difference_as_percent_of_the_mean_size": 0.2, "mean_absolute_difference_in_changes_between_members_as_percent_of_their_mean_size": 0.5}, "PBE0 against r²SCAN": {"on_each_member's_sign": {"agree": 67, "disagree": 0}, "on_each_pair's_order": {"agree": 2133, "disagree": 0, "too_close_to_tell": 78}, "mean_difference": -8.96e-05, "mean_absolute_difference_as_percent_of_the_mean_size": 0.0, "mean_absolute_difference_in_changes_between_members_as_percent_of_their_mean_size": 0.1}, "ωB97M-V against r²SCAN": {"on_each_member's_sign": {"agree": 67, "disagree": 0}, "on_each_pair's_order": {"agree": 2134, "disagree": 0, "too_close_to_tell": 77}, "mean_difference": 5.97e-05, "mean_absolute_difference_as_percent_of_the_mean_size": 0.0, "mean_absolute_difference_in_changes_between_members_as_percent_of_their_mean_size": 0.1}, "MP2 against r²SCAN": {"on_each_member's_sign": {"agree": 29, "disagree": 0}, "on_each_pair's_order": {"agree": 393, "disagree": 0, "too_close_to_tell": 13}, "mean_difference": 0.000552, "mean_absolute_difference_as_percent_of_the_mean_size": 0.1, "mean_absolute_difference_in_changes_between_members_as_percent_of_their_mean_size": 0.4}, "CCSD(T) against r²SCAN": {"on_each_member's_sign": {"agree": 29, "disagree": 0}, "on_each_pair's_order": {"agree": 393, "disagree": 0, "too_close_to_tell": 13}, "mean_difference": 0.000655, "mean_absolute_difference_as_percent_of_the_mean_size": 0.1, "mean_absolute_difference_in_changes_between_members_as_percent_of_their_mean_size": 0.5}, "Hartree–Fock against r²SCAN": {"on_each_member's_sign": {"agree": 67, "disagree": 0}, "on_each_pair's_order": {"agree": 2130, "disagree": 0, "too_close_to_tell": 81}, "mean_difference": 0.00124, "mean_absolute_difference_as_percent_of_the_mean_size": 0.2, "mean_absolute_difference_in_changes_between_members_as_percent_of_their_mean_size": 0.7}}}]}